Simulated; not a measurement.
{"formula": "C14H16N2O6S2", "space_group": "P2_1/c", "property": "band gap", "method": {"name": "HSE06, without phonons or spin–orbit coupling, but for the values that name the coupling", "program": "dft", "known_error": ""}, "notes": ["Coordinates of k are in the reciprocal axes of the conventional cell."], "values": {"band_gap_eV": 3.11, "gap_type": "indirect", "valence_top_at": "Γ", "conduction_bottom_at": "zone-boundary point k = (0.5, 0.5, −0.5)", "least_direct_gap_eV": 3.24, "least_direct_gap_at": "zone-boundary point k = (0.5, 0.5, 0)", "band_gap_with_spin_orbit_eV": 3.11}, "structure": {"cell": {"a": 12.215, "b": 5.24, "c": 13.694, "beta": 115.87}, "sites": [["C", "4e", 0.0383, 0.0765, 0.4251], ["C", "4e", 0.0522, 0.7221, 0.0669], ["C", "4e", 0.0885, 0.6383, 0.9894], ["C", "4e", 0.1008, 0.1117, 0.3538], ["C", "4e", 0.1842, 0.7414, 0.9603], ["C", "4e", 0.2925, 0.1761, 0.6905], ["C", "4e", 0.4535, 0.1921, 0.9008], ["H", "4e", 0.0922, 0.6131, 0.6181], ["H", "4e", 0.2463, 0.6025, 0.8458], ["H", "4e", 0.2226, 0.1637, 0.7198], ["H", "4e", 0.2577, 0.2345, 0.1109], ["H", "4e", 0.3309, -0.0123, 0.6914], ["H", "4e", 0.374, 0.1642, 0.9166], ["H", "4e", 0.4862, 0.0083, 0.8871], ["H", "4e", 0.4739, 0.7082, 0.0325], ["O", "4e", 0.084, 0.2234, 0.7867], ["O", "4e", 0.2496, 0.5746, 0.4985], ["O", "4e", 0.3512, 0.6179, 0.7958], ["N", "4e", 0.1864, 0.5821, 0.8809], ["S", "4e", 0.4117, 0.1216, 0.2803]], "relaxed_in": "r²SCAN+rVV10", "starting_structure": "a measured one from the Crystallography Open Database"}, "ground_state": {"method": "r²SCAN+rVV10", "program": "dft", "energy_above_hull_meV_per_atom": 209, "band_gap_eV": 2.08, "magnetic_order": "none"}, "notes_on_the_results": {"notes": ["Spin–orbit coupling doesn't change the gap in r²SCAN on this structure, and so is taken not to change HSE06's.", "The remaining notes are on the crystal's structure and ground state.", "Its volume ends 5% smaller than in the measured structure from which it began. The calculation leaves out thermal and zero-point expansion."]}, "run_times": {"this_property": ["HSE06 single point with band energies (80 atoms, 18 k-points, bands at 6 k-points): 62 s on 32 vCPUs (Intel Xeon).", "r²SCAN single point, 2 runs (80 atoms): 20 s (16 k-points) and 39 s (63 k-points) on 16 vCPUs (Intel Xeon).", "r²SCAN single point with band energies, 3 runs (80 atoms, 16 k-points): from 15 s (bands at 8 k-points) to 40 s (bands at 62 k-points) on 16 vCPUs (Intel Xeon), summing to 83 s.", "r²SCAN+SOC single point with band energies (80 atoms, 16 k-points, with a search for the band edges over many further k-points): 71 s on 16 vCPUs (Intel Xeon).", "Together these used 90 vCPU-minutes.", "Of these, the runs added for a study of the band edges with spin–orbit coupling (methods run: r²SCAN, r²SCAN+SOC) used 57 vCPU-minutes.", "A calculation may also rest on runs that weren't added for it."]}}